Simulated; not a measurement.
{"molecule": "Sb4", "what": "The cross section and rate for the ionisation of tetraantimony by electrons, with its polarisability, in the gas", "formula": "Sb4", "smiles": "[Sb]12[Sb]3[Sb]1[Sb]23", "about": "Each species is calculated as one molecule in vacuum, in its lowest form found. Molecules are chosen to fill series, and some have never been made.", "series": ["The ions of the tetrahedral vapours of group 15, in the gas"], "method": {"structure": "The lowest form found of the neutral, a singlet, from starts that the learned potential OrbMol-v2 proposed. It was relaxed in ωB97X-D3(BJ), in PySCF.", "cross_section": "The binary-encounter-Bethe (BEB) model of Kim and Rudd (Phys. Rev. A 50, 3954), a formula with no fitted constant, on the binding and kinetic energies of Hartree–Fock orbitals from PySCF 2.15.1. Those are in def2-TZVP. The level with the largest share (93%) of the orbital that ωB97X-D3(BJ)'s ion lacks is moved to ωB97M-V's vertical ionisation energy, as is any that lies above that, and the others keep Hartree–Fock's energies, which are often too deep. The rates depend strongly on those levels, so they're rougher than the peak. It's the total over all the ions that a collision gives, but leaves out excitation followed by autoionisation. Orbitals of like energies are listed together. Atoms beyond Ne have that basis uncontracted, and SBKJC core potentials, after Huo and Kim (Chem. Phys. Lett. 319, 576). Ionisation from those cores is left out.", "on_G₀W₀'s_levels": "The same sum, on ωB97X-D3(BJ)'s orbitals in that basis, with their binding energies from PySCF's G₀W₀ (density-fitted, by analytic continuation), and with no level moved. Each estimates a band of the photoelectron spectrum, without spin–orbit coupling, though beyond about 20 eV a real band often breaks up into satellites. Levels that DFT puts deeper than 40 eV only keep DFT's energies, and are marked so. A level's make-up is Löwdin's, in the free atoms' orbitals.", "dipole_and_polarisability": "ωB97M-V without its VV10 term, in PySCF, with all electrons in x2c-TZVPPall and diffuse functions. The polarisability is the electronic part alone, from the dipole in small static fields."}, "checks_against_measurements": ["On 13 measured peak cross sections of main-group molecules (etchants, CO2 and halides of Si, Ga, Ge and Sn), BEB on Hartree–Fock's levels is off by a mean of 1.54 Å² (20.6%), and it misses the limits that were set beforehand (20% in values, 50% in their differences, and 85% of those with the right sign). Its mean signed error is -9.8%, and its largest is 3.71 Å². Its differences between related molecules are 38% off, and 10 of the 11 that are clearly not zero have the right sign. On those 13, BEB on G₀W₀'s levels is off by 22.7%, and misses the limits too. On 7 more (alcohols, oxides of nitrogen and C2H2), which are too few to judge, the two are off by 12.5% and 20.6%, or 16.1% and 19.5% with a rough value for SiMe4.", "The rates, and the cross sections away from the peak, aren't checked.", "On 240 measured photoelectron bands up to 20 eV, of 50 small closed-shell molecules with no metal (matched in order), G₀W₀ is off by a mean of 0.24 eV (1.6%) and at most 1.0 eV, which passes the limit of 3% that was set beforehand. On 58 measured first bands of closed shells, many with heavy atoms, G₀W₀ is off by a mean of 0.15 eV (1.3%) and at most 0.5 eV, which passes the limit of 3% that was set beforehand. Radicals' aren't checked.", "On 16 measured polarisabilities (of hydrides, halides, three metallocenes and OsO4), ωB97M-V is off by a mean of 0.31 Å³ (3.6%), which passes the limit of 6% that was set beforehand, as do its trends. It had no case like this one, so this counts as unchecked."], "vertical_ionisation_energy_eV": {"ωB97M-V": 7.98, "PBE0-D3(BJ)": 7.98, "r²SCAN-D4": 7.99, "B2GP-PLYP-D3(BJ)": 8.0, "CCSD(T)": 8.09}, "Hartree–Fock_orbitals_[binding_eV,kinetic_eV,electrons]": [[8.0, 10.0, 4, "moved to the ionisation energy"], [8.9, 10.0, 6], [10.3, 9.9, 2], [17.0, 8.0, 6], [23.8, 5.0, 2]], "BEB_cross_section_Å²": {"8 eV": 0.0147, "10 eV": 2.64, "12 eV": 6.24, "15 eV": 10.5, "20 eV": 15.4, "30 eV": 20.1, "50 eV": 21.3, "70 eV": 20.0, "100 eV": 17.6, "200 eV": 12.1, "500 eV": 6.4, "1000 eV": 3.71}, "its_peak": {"eV": 44, "Å²": 21.5}, "BEB_rate_coefficient_for_Maxwellian_electrons_m³_per_s": {"kT = 2 eV": {"value": 2.9e-15, "with_the_methods'_highest_and_lowest_ionisation_energies": [2.8e-15, 2.9e-15]}, "kT = 3 eV": {"value": 1.6e-14, "with_the_methods'_highest_and_lowest_ionisation_energies": [1.5e-14, 1.6e-14]}, "kT = 5 eV": {"value": 6.8e-14, "with_the_methods'_highest_and_lowest_ionisation_energies": [6.6e-14, 6.8e-14]}, "kT = 10 eV": {"value": 2.4e-13, "with_the_methods'_highest_and_lowest_ionisation_energies": [2.3e-13, 2.4e-13]}}, "on_G₀W₀'s_levels": {"G₀W₀_levels_[binding_eV,kinetic_eV,electrons,make-up]": [[8.0, 10.2, 4, "98% Sb 5p"], [8.9, 10.2, 6, "89% Sb 5p"], [9.9, 10.0, 2, "66% Sb 5p, 29% Sb 5s"], [15.0, 8.1, 6, "75% Sb 5s, 24% Sb 5p"], [20.4, 5.1, 2, "70% Sb 5s, 29% Sb 5p"]], "BEB_cross_section_Å²": {"10 eV": 2.65, "12 eV": 6.33, "15 eV": 10.6, "20 eV": 16.1, "30 eV": 21.2, "50 eV": 22.4, "70 eV": 21.0, "100 eV": 18.4, "200 eV": 12.7, "500 eV": 6.67, "1000 eV": 3.87}, "its_peak": {"eV": 44, "Å²": 22.6}, "BEB_rate_coefficient_for_Maxwellian_electrons_m³_per_s": {"kT = 2 eV": 2.9e-15, "kT = 3 eV": 1.6e-14, "kT = 5 eV": 7e-14, "kT = 10 eV": 2.5e-13}, "agreement": "Its first level, at 8.03 eV, is within 1% of ωB97M-V's vertical ionisation energy without its spin–orbit shift. Its peak is 5% above that on Hartree–Fock's levels, and its rate at kT = 3 eV is 2% above theirs."}, "in_ωB97M-V": {"dipole_moment_D": 0.0, "mean_polarisability_Å³": 25.1}, "atoms_in_ωB97X-D3(BJ)_Å": "Sb 0.000 0.000 0.000; Sb -2.458 -1.193 0.074; Sb -1.469 0.039 2.305; Sb -2.258 1.532 0.155", "run_times": ["ωB97X-D3(BJ) relaxations of a neutral species, with its vibrations, and its single points in four functionals and with spin–orbit coupling, and its ions at that structure, its Hartree–Fock orbitals and its dipole in small fields, in PySCF (4 atoms): 640 s on 8 vCPUs (AMD EPYC).", "ωB97X-D3(BJ) single points of a neutral and its cation, with the neutral's Hartree–Fock orbitals and G0W0 levels, in PySCF (4 atoms): 62 s on 8 vCPUs (Intel Xeon)."]}